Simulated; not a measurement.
{"material": "YIr₂ on InGaP₂(001)", "family": "metallic compounds on III–V and II–VI semiconductors", "design": {"semiconductor": "InGaP2", "face": "(001)", "contact": "YIr2"}, "name": "YIr₂ on InGaP₂(001)", "semiconductor": "InGaP2", "semiconductor_face": "(001)", "contact": "YIr2", "contact_structure": "relaxed from COD 2310885", "contact_space_group": "Fd-3m", "spin": "none, so any magnetic order is left out", "terminating_element": null, "segregated_element": null, "method": "Periodic cells of alternating semiconductor and contact, each with two interfaces and its own orientation of the contact, which takes the strain. The learned potential PET-MAD chose each cell's endings and arrangement. Our DFT code then relaxed all but the semiconductor's middle in r²SCAN (PAW, 480 eV). A barrier joins r²SCAN's Fermi level to the bulk's HSE06 band edges through the electrostatic potential in that middle, with spin–orbit coupling in the valence edge. It and the interface energy are means of the cell's two interfaces. The interface energy is against the bulk semiconductor and the strained contact, whose strain energy is the learned potential's, at the chemical potentials given, which are in the middle of any range that is left free, and against the pure element for any added atoms. That with no reservoir has each cell at the potentials that favour it least, of those that the two crystals allow with the difference between the two mixed elements held as given. A relaxation has settled once its forces are under 0.12 eV/Å and the next step promises under 0.03 eV, or once they are under 0.35 eV/Å and two steps have gained under 0.03 eV.", "check_against_measurements": {"summary": "This method failed its comparison with measurements on such contacts. Against 47 published barriers of cleanly laid contacts on III–V crystals, nearly all pure metals and two on an antimony-covered face, it was 0.30 eV off (root mean square), and 0.19 eV too low on average. The difference between two contacts on one crystal was 0.22 eV off, which is worse than the 0.17 eV of predicting none, though the difference between two semiconductors under one metal did beat that. These compounds, the ordered alloys and interface energies are unchecked. So these values are this method's, and aren't known to be a real contact's.", "properties": {}}, "notes": ["every interface is clean and at 0 K; the search lets the outer 3 to 4 Å of each crystal mix, which for a reactive metal can take up most or all of the contact, as that may be only 11 Å thick", "the search is short and can miss the lowest arrangement, and the barriers have no image lowering or band bending", "the k-mesh is shifted to leave out the zone's centre, so states at a band's very edge aren't sampled; a negative barrier means that the Fermi level lies in the band, and its size is rough", "VASP supplied the band edges' small steps from the k-mesh to the true extrema, and the spin–orbit shift", "the two mixed elements' chemical potentials differ as the energies of formation of InP and GaP do, or as nearly as the contact allows", "InGaP₂ is an ordered crystal, which stands for the alloy with equal parts"], "caution": "Some of these results are doubtful; see the notes after them.", "electron_barrier_eV": 0.56, "hole_barrier_eV": 1.17, "hse06_band_gap_eV": 1.73, "interface_energy_J_per_m2": 0.07, "interface_energy_with_no_reservoir_J_per_m2": 1.0, "values_are": "means over the cells", "cells_without_a_result": 0, "barrier_standard_error_eV": 0.14, "barrier_standard_error_is": "from the difference between a cell's two interfaces", "chemical_potentials_against_the_elements_eV": {"In": -0.35, "Ga": -0.64, "P": -0.35, "Y": -1.33, "Ir": -0.66}, "cells": [{"contact_face": "(111)", "contact_strains_percent": [6.2, 2.2], "area_angstrom2": 80.1, "formula": "Ga20In20Ir39P45Y27", "electron_barrier_eV": 0.56, "hole_barrier_eV": 1.17, "interface_energy_J_per_m2": 0.06, "rough_electron_barriers_at_the_semiconductors_upper_and_lower_faces_from_the_field_in_its_middle_eV": [0.47, 0.64], "k_mesh": [6, 2, 1], "largest_force_eV_per_angstrom": 0.066, "relaxation_settled": true, "thickest_mixed_layer_angstrom": 1.3, "contact_atoms": 66, "contact_atoms_over_3.6_angstrom_from_the_semiconductors": 45, "structure_from_the_learned_potential": {"lattice_angstrom": [[4.002, 4.002, 0.0], [-12.006, 8.004, 0.0], [-6.028, 2.622, 39.744]], "species": ["Ir", "Ir", "Ir", "Ir", "Ir", "Ir", "Ir", "Ir", "Ir", "Y", "Y", "Y", "Ir", "Ir", "Ir", "Y", "Y", "Y", "P", "P", "P", "P", "P", "In", "Y", "Y", "In", "In", "In", "In", "P", "P", "P", "P", "P", "Ga", "Ga", "Ga", "Ga", "Ga", "P", "P", "P", "P", "P", "In", "In", "In", "In", "In", "P", "P", "P", "P", "P", "Ga", "Ga", "Ga", "Ga", "Ga", "P", "P", "P", "P", "P", "In", "In", "In", "In", "In", "P", "P", "P", "P", "P", "Ga", "Ga", "Ga", "Ga", "Ga", "P", "P", "P", "P", "P", "In", "In", "In", "In", "In", "P", "P", "P", "P", "P", "Ga", "Ga", "Ga", "Ga", "Y", "P", "P", "Ga", "P", "P", "P", "Y", "Y", "Y", "Ir", "Ir", "Ir", "Y", "Y", "Y", "Ir", "Ir", "Ir", "Ir", "Ir", "Ir", "Ir", "Ir", "Ir", "Y", "Y", "Y", "Ir", "Ir", "Ir", "Y", "Y", "Y", "Ir", "Ir", "Ir", "Ir", "Ir", "Ir", "Ir", "Ir", "Ir", "Y", "Y", "Y", "Ir", "Ir", "Ir", "Y", "Y", "Y"], "cartesian_positions_angstrom": [[-5.859, 9.281, -15.792], [-10.482, 7.941, -15.738], [-8.468, 9.96, -15.733], [0.153, 5.264, -15.676], [-5.108, 6.609, -15.687], [-4.521, 3.956, -15.664], [-3.127, 8.577, -15.664], [0.801, 2.65, -15.629], [-1.806, 3.278, -15.568], [-7.792, 7.2, -14.374], [2.874, 4.596, -14.286], [-2.517, 5.898, -14.231], [-6.964, 10.447, -13.552], [-5.627, 5.174, -13.447], [-0.252, 3.869, -13.279], [-10.056, 9.529, -13.22], [-3.489, 2.748, -13.143], [-4.816, 8.213, -13.16], [-7.598, 8.699, -11.994], [-9.289, 6.912, -11.962], [1.593, 4.105, -11.794], [-2.297, 7.62, -11.799], [-1.678, 4.137, -11.421], [-3.967, 5.522, -11.414], [-7.889, 11.342, -10.993], [-6.876, 6.253, -10.76], [-2.024, 2.031, -9.942], [-10.286, 9.782, -9.98], [-1.735, 6.197, -9.656], [-5.76, 9.072, -9.672], [-4.112, 6.0, -8.588], [-8.025, 10.029, -8.473], [-0.093, 1.993, -8.259], [-7.834, 5.995, -8.25], [0.18, 6.044, -8.171], [-8.035, 8.002, -7.049], [-3.974, 4.129, -7.06], [-3.976, 7.99, -7.041], [-0.013, -0.05, -7.026], [-0.01, 4.002, -6.947], [-10.02, 8.009, -5.731], [-1.971, 7.989, -5.736], [-6.002, 8.004, -5.745], [2.011, 3.98, -5.706], [-2.018, 4.031, -5.702], [-6.003, 10.005, -4.164], [-2.001, 6.003, -4.164], [-6.003, 6.003, -4.164], [2.001, 2.001, -4.164], [-2.001, 2.001, -4.164], [-8.004, 6.003, -2.616], [0.0, 6.003, -2.616], [-4.002, 6.003, -2.616], [-8.004, 10.005, -2.616], [0.0, 2.001, -2.616], [-8.004, 8.004, -1.308], [-4.002, 4.002, -1.308], [-4.002, 8.004, -1.308], [0.0, 0.0, -1.308], [0.0, 4.002, -1.308], [-10.005, 8.004, 0.0], [-2.001, 8.004, 0.0], [-6.003, 8.004, 0.0], [2.001, 4.002, 0.0], [-2.001, 4.002, 0.0], [-6.003, 10.005, 1.549], [-2.001, 6.003, 1.549], [-6.003, 6.003, 1.549], [2.001, 2.001, 1.549], [-2.001, 2.001, 1.549], [-8.004, 6.003, 3.098], [0.0, 6.003, 3.098], [-4.002, 6.003, 3.098], [-8.004, 10.005, 3.098], [0.0, 2.001, 3.098], [-8.004, 8.004, 4.406], [-4.002, 4.002, 4.406], [-4.002, 8.004, 4.406], [0.0, 0.0, 4.406], [0.0, 4.002, 4.406], [-10.016, 7.983, 5.681], [-1.974, 8.017, 5.697], [-6.003, 8.003, 5.663], [1.97, 4.003, 5.771], [-1.986, 3.972, 5.795], [-6.019, 9.982, 7.203], [-6.043, 6.032, 7.208], [1.912, 1.936, 7.249], [-1.873, 6.048, 7.255], [-1.976, 1.971, 7.403], [-3.964, 6.369, 8.612], [-8.03, 9.755, 8.69], [-8.035, 6.025, 8.786], [0.022, 1.76, 8.942], [-0.025, 6.206, 9.065], [-4.019, 4.517, 9.892], [-7.824, 11.655, 9.978], [-7.965, 7.9, 10.173], [-4.088, 8.163, 10.179], [0.203, 3.851, 10.757], [-5.954, 4.593, 11.372], [-10.032, 7.364, 11.503], [-0.522, 6.585, 11.65], [-2.511, 4.14, 11.718], [-5.972, 7.866, 11.719], [2.698, 3.456, 11.847], [-8.325, 8.913, 13.034], [-3.31, 6.931, 13.099], [-1.846, 1.84, 13.215], [-6.176, 6.048, 13.196], [-0.885, 4.876, 13.347], [-11.433, 7.891, 13.358], [-5.226, 9.696, 13.894], [1.238, 2.786, 14.202], [-4.208, 4.006, 14.219], [-7.329, 7.461, 15.43], [-6.837, 4.76, 15.52], [-9.985, 8.209, 15.574], [-7.878, 10.223, 15.55], [-2.072, 6.053, 15.599], [-1.392, 3.47, 15.633], [0.578, 5.405, 15.615], [-0.68, 0.753, 15.645], [-4.797, 6.7, 15.564], [-5.347, 9.452, 17.15], [-4.053, 4.109, 17.305], [1.358, 2.789, 17.303], [-3.186, 7.222, 17.653], [-1.821, 1.924, 17.703], [-8.352, 8.606, 17.631], [-6.296, 6.354, 18.175], [-0.939, 5.008, 18.219], [-7.547, 11.697, 18.218], [-3.618, 5.687, 19.81], [1.748, 4.346, 19.821], [-8.914, 7.018, 19.788], [-4.304, 8.346, 19.8], [-2.974, 3.004, 19.839], [-9.61, 9.645, 19.785], [-1.626, 7.666, 19.796], [-0.257, 2.334, 19.816], [-6.907, 9.039, 19.822], [-6.29, 6.362, 21.433], [-0.954, 5.032, 21.402], [-7.586, 11.686, 21.44], [-4.134, 4.213, 21.956], [1.339, 2.816, 21.934], [-5.35, 9.508, 21.995], [-3.202, 7.275, 22.347], [-1.849, 1.941, 22.306], [-8.495, 8.595, 22.362]]}, "structure_relaxed_in_r2scan": {"lattice_angstrom": [[4.002, 4.002, 0.0], [-12.006, 8.004, 0.0], [-6.065, 2.636, 39.709]], "species": ["Ir", "Ir", "Ir", "Ir", "Ir", "Ir", "Ir", "Ir", "Ir", "Y", "Y", "Y", "Ir", "Ir", "Ir", "Y", "Y", "Y", "P", "P", "P", "P", "P", "In", "Y", "Y", "In", "In", "In", "In", "P", "P", "P", "P", "P", "Ga", "Ga", "Ga", "Ga", "Ga", "P", "P", "P", "P", "P", "In", "In", "In", "In", "In", "P", "P", "P", "P", "P", "Ga", "Ga", "Ga", "Ga", "Ga", "P", "P", "P", "P", "P", "In", "In", "In", "In", "In", "P", "P", "P", "P", "P", "Ga", "Ga", "Ga", "Ga", "Ga", "P", "P", "P", "P", "P", "In", "In", "In", "In", "In", "P", "P", "P", "P", "P", "Ga", "Ga", "Ga", "Ga", "Y", "P", "P", "Ga", "P", "P", "P", "Y", "Y", "Y", "Ir", "Ir", "Ir", "Y", "Y", "Y", "Ir", "Ir", "Ir", "Ir", "Ir", "Ir", "Ir", "Ir", "Ir", "Y", "Y", "Y", "Ir", "Ir", "Ir", "Y", "Y", "Y", "Ir", "Ir", "Ir", "Ir", "Ir", "Ir", "Ir", "Ir", "Ir", "Y", "Y", "Y", "Ir", "Ir", "Ir", "Y", "Y", "Y"], "cartesian_positions_angstrom": [[-5.857, 9.294, -15.79], [-10.421, 7.977, -15.735], [-8.48, 9.908, -15.73], [0.127, 5.27, -15.693], [-5.032, 6.631, -15.66], [-4.496, 3.974, -15.678], [-3.125, 8.513, -15.63], [0.851, 2.68, -15.634], [-1.827, 3.315, -15.54], [-7.786, 7.19, -14.343], [2.891, 4.603, -14.283], [-2.492, 5.903, -14.165], [-6.971, 10.49, -13.573], [-5.619, 5.192, -13.504], [-0.24, 3.872, -13.333], [-10.046, 9.538, -13.205], [-3.479, 2.761, -13.127], [-4.798, 8.229, -13.123], [-7.607, 8.702, -12.045], [-9.296, 6.912, -11.95], [1.619, 4.144, -11.831], [-2.257, 7.637, -11.787], [-1.67, 4.162, -11.469], [-4.01, 5.54, -11.402], [-7.866, 11.306, -10.977], [-6.875, 6.25, -10.718], [-2.022, 2.048, -9.996], [-10.276, 9.794, -9.982], [-1.748, 6.133, -9.669], [-5.799, 8.977, -9.62], [-4.106, 5.976, -8.575], [-8.039, 10.021, -8.44], [-0.097, 1.994, -8.285], [-7.874, 5.995, -8.241], [0.186, 6.038, -8.19], [-8.053, 8.006, -7.03], [-3.98, 4.111, -7.057], [-3.985, 7.969, -7.048], [-0.031, -0.044, -7.032], [-0.016, 3.996, -6.966], [-10.04, 8.011, -5.718], [-1.982, 7.987, -5.728], [-6.015, 8.002, -5.732], [1.994, 3.986, -5.701], [-2.016, 4.027, -5.698], [-6.003, 10.005, -4.164], [-2.001, 6.003, -4.164], [-6.003, 6.003, -4.164], [2.001, 2.001, -4.164], [-2.001, 2.001, -4.164], [-8.004, 6.003, -2.616], [0.0, 6.003, -2.616], [-4.002, 6.003, -2.616], [-8.004, 10.005, -2.616], [0.0, 2.001, -2.616], [-8.004, 8.004, -1.308], [-4.002, 4.002, -1.308], [-4.002, 8.004, -1.308], [0.0, 0.0, -1.308], [0.0, 4.002, -1.308], [-10.005, 8.004, 0.0], [-2.001, 8.004, 0.0], [-6.003, 8.004, 0.0], [2.001, 4.002, 0.0], [-2.001, 4.002, 0.0], [-6.003, 10.005, 1.549], [-2.001, 6.003, 1.549], [-6.003, 6.003, 1.549], [2.001, 2.001, 1.549], [-2.001, 2.001, 1.549], [-8.004, 6.003, 3.098], [0.0, 6.003, 3.098], [-4.002, 6.003, 3.098], [-8.004, 10.005, 3.098], [0.0, 2.001, 3.098], [-8.004, 8.004, 4.406], [-4.002, 4.002, 4.406], [-4.002, 8.004, 4.406], [0.0, 0.0, 4.406], [0.0, 4.002, 4.406], [-10.014, 7.987, 5.676], [-1.977, 8.022, 5.7], [-6.002, 7.997, 5.665], [1.972, 4.011, 5.76], [-1.989, 3.977, 5.782], [-6.004, 9.984, 7.202], [-6.033, 6.032, 7.236], [1.924, 1.948, 7.248], [-1.876, 6.043, 7.264], [-1.989, 1.978, 7.406], [-3.956, 6.366, 8.645], [-8.015, 9.771, 8.672], [-8.035, 6.042, 8.796], [0.025, 1.754, 8.924], [-0.035, 6.225, 9.061], [-4.042, 4.528, 9.956], [-7.81, 11.654, 9.999], [-7.982, 7.932, 10.171], [-4.077, 8.183, 10.199], [0.221, 3.836, 10.737], [-5.955, 4.642, 11.439], [-10.045, 7.34, 11.538], [-0.501, 6.548, 11.652], [-2.489, 4.167, 11.75], [-5.987, 7.884, 11.678], [2.718, 3.424, 11.852], [-8.325, 8.87, 13.04], [-3.272, 6.918, 13.112], [-1.829, 1.83, 13.196], [-6.163, 6.144, 13.235], [-0.816, 4.862, 13.388], [-11.428, 7.872, 13.4], [-5.245, 9.639, 13.893], [1.254, 2.771, 14.188], [-4.183, 4.007, 14.197], [-7.333, 7.465, 15.433], [-6.793, 4.757, 15.532], [-9.973, 8.115, 15.601], [-7.86, 10.221, 15.577], [-2.061, 6.058, 15.601], [-1.444, 3.457, 15.619], [0.607, 5.446, 15.625], [-0.702, 0.752, 15.643], [-4.793, 6.664, 15.576], [-5.327, 9.449, 17.145], [-4.078, 4.086, 17.304], [1.358, 2.784, 17.294], [-3.254, 7.212, 17.634], [-1.782, 1.92, 17.719], [-8.343, 8.655, 17.631], [-6.306, 6.363, 18.176], [-0.938, 4.968, 18.192], [-7.552, 11.709, 18.212], [-3.556, 5.714, 19.812], [1.745, 4.372, 19.816], [-8.962, 7.029, 19.79], [-4.313, 8.354, 19.776], [-2.984, 3.02, 19.818], [-9.639, 9.636, 19.787], [-1.645, 7.635, 19.774], [-0.252, 2.323, 19.82], [-6.907, 9.063, 19.784], [-6.319, 6.377, 21.431], [-0.973, 5.057, 21.391], [-7.609, 11.704, 21.445], [-4.212, 4.247, 21.893], [1.319, 2.891, 21.908], [-5.333, 9.514, 21.958], [-3.225, 7.298, 22.332], [-1.858, 1.964, 22.3], [-8.512, 8.61, 22.364]]}}, {"contact_face": "(100)", "contact_strains_percent": [6.2, 6.2], "area_angstrom2": 64.1, "formula": "Ga16In16Ir26P36Y18", "electron_barrier_eV": 0.39, "hole_barrier_eV": 1.34, "interface_energy_J_per_m2": -0.06, "rough_electron_barriers_at_the_semiconductors_upper_and_lower_faces_from_the_field_in_its_middle_eV": [0.28, 0.5], "k_mesh": [4, 4, 1], "largest_force_eV_per_angstrom": 0.098, "relaxation_settled": true, "thickest_mixed_layer_angstrom": 2.6, "contact_atoms": 44, "contact_atoms_over_3.6_angstrom_from_the_semiconductors": 21, "structure_from_the_learned_potential": {"lattice_angstrom": [[8.004, 0.0, 0.0], [0.0, 8.004, 0.0], [0.376, -2.986, 37.134]], "species": ["Ir", "Ir", "Ir", "Ir", "Y", "Y", "Ir", "Ir", "Ir", "Ir", "Y", "Y", "P", "P", "P", "P", "Y", "Y", "In", "In", "In", "In", "P", "P", "P", "P", "Ga", "Ga", "Ga", "Ga", "P", "P", "P", "P", "In", "In", "In", "In", "P", "P", "P", "P", "Ga", "Ga", "Ga", "Ga", "P", "P", "P", "P", "In", "In", "In", "In", "P", "P", "P", "P", "Ga", "Ga", "Ga", "Ga", "P", "P", "P", "P", "In", "In", "In", "In", "P", "P", "P", "P", "Ga", "Ga", "Ga", "Ga", "Y", "Y", "P", "Ir", "P", "Ir", "P", "Y", "P", "Y", "Ir", "Ir", "Ir", "Ir", "Y", "Y", "Ir", "Ir", "Ir", "Ir", "Y", "Y", "Ir", "Ir", "Ir", "Ir", "Y", "Y", "Ir", "Ir", "Ir", "Ir", "Y", "Y"], "cartesian_positions_angstrom": [[3.75, 7.936, -15.688], [7.749, 3.932, -15.66], [1.73, 1.949, -15.594], [5.735, 5.938, -15.59], [0.589, 7.006, -14.877], [4.599, 3.04, -14.893], [7.791, 1.872, -13.738], [3.778, 5.886, -13.762], [1.76, 3.898, -13.725], [5.754, 7.905, -13.727], [2.917, 0.691, -12.995], [6.93, 4.674, -12.972], [1.583, 6.025, -12.434], [5.578, 2.022, -12.442], [1.011, 2.684, -11.882], [5.01, 6.673, -11.895], [3.582, 4.058, -11.507], [7.579, 0.052, -11.505], [6.109, 2.62, -9.897], [2.112, 6.624, -9.894], [2.098, 1.515, -9.765], [6.101, 5.52, -9.765], [0.02, 1.95, -8.354], [4.025, 5.954, -8.352], [4.108, 2.051, -8.349], [0.108, 6.054, -8.347], [-0.032, -0.005, -6.983], [0.033, 4.001, -7.047], [4.035, 8.005, -7.046], [3.968, 3.996, -6.985], [5.991, -0.005, -5.708], [6.018, 4.008, -5.744], [2.018, 8.01, -5.742], [1.989, 3.997, -5.708], [6.003, 6.003, -4.164], [6.003, 2.001, -4.164], [2.001, 6.003, -4.164], [2.001, 2.001, -4.164], [8.004, 6.003, -2.616], [0.0, 2.001, -2.616], [4.002, 6.003, -2.616], [4.002, 2.001, -2.616], [0.0, 0.0, -1.308], [0.0, 4.002, -1.308], [4.002, 8.004, -1.308], [4.002, 4.002, -1.308], [6.003, 0.0, 0.0], [6.003, 4.002, 0.0], [2.001, 8.004, 0.0], [2.001, 4.002, 0.0], [6.003, 6.003, 1.549], [6.003, 2.001, 1.549], [2.001, 6.003, 1.549], [2.001, 2.001, 1.549], [8.004, 6.003, 3.098], [0.0, 2.001, 3.098], [4.002, 6.003, 3.098], [4.002, 2.001, 3.098], [0.0, 0.0, 4.406], [0.0, 4.002, 4.406], [4.002, 8.004, 4.406], [4.002, 4.002, 4.406], [5.994, -0.044, 5.768], [5.996, 3.896, 5.686], [2.01, 8.07, 5.731], [2.01, 4.062, 5.719], [5.94, 5.866, 7.202], [2.062, 6.079, 7.249], [2.028, 2.087, 7.266], [5.938, 1.958, 7.328], [7.981, 5.996, 8.67], [4.019, 5.844, 8.838], [0.009, 2.18, 8.922], [3.938, 1.995, 9.026], [7.365, 7.719, 10.116], [4.737, 7.649, 10.146], [0.546, 4.314, 10.164], [3.621, 4.138, 10.497], [1.788, 1.235, 10.978], [6.049, 2.047, 11.082], [2.139, 6.705, 12.109], [1.827, 4.44, 12.203], [5.281, 4.56, 12.297], [4.139, 7.748, 12.53], [0.26, 2.771, 12.763], [7.284, 6.334, 13.297], [5.978, 0.909, 13.508], [3.267, 2.166, 13.769], [6.2, 3.215, 14.009], [4.077, 5.079, 14.177], [0.196, 1.065, 14.365], [2.073, 6.935, 14.396], [0.99, 4.082, 15.287], [4.871, 7.655, 15.568], [0.128, 6.96, 16.15], [4.179, 3.134, 16.18], [2.094, 0.912, 16.203], [6.131, 5.01, 16.051], [2.965, 5.824, 17.184], [7.055, 1.921, 16.966], [4.093, 1.085, 17.975], [0.02, 4.955, 17.952], [6.14, 6.92, 18.003], [2.087, 2.969, 17.873], [5.174, 3.963, 18.829], [1.097, 7.984, 18.835], [4.051, 6.975, 19.686], [0.078, 2.922, 19.665], [6.118, 0.988, 19.702], [2.059, 4.972, 19.756], [7.065, 6.044, 20.61], [3.042, 2.064, 20.568]]}, "structure_relaxed_in_r2scan": {"lattice_angstrom": [[8.004, 0.0, 0.0], [0.0, 8.004, 0.0], [0.395, -2.999, 37.094]], "species": ["Ir", "Ir", "Ir", "Ir", "Y", "Y", "Ir", "Ir", "Ir", "Ir", "Y", "Y", "P", "P", "P", "P", "Y", "Y", "In", "In", "In", "In", "P", "P", "P", "P", "Ga", "Ga", "Ga", "Ga", "P", "P", "P", "P", "In", "In", "In", "In", "P", "P", "P", "P", "Ga", "Ga", "Ga", "Ga", "P", "P", "P", "P", "In", "In", "In", "In", "P", "P", "P", "P", "Ga", "Ga", "Ga", "Ga", "P", "P", "P", "P", "In", "In", "In", "In", "P", "P", "P", "P", "Ga", "Ga", "Ga", "Ga", "Y", "Y", "P", "Ir", "P", "Ir", "P", "Y", "P", "Y", "Ir", "Ir", "Ir", "Ir", "Y", "Y", "Ir", "Ir", "Ir", "Ir", "Y", "Y", "Ir", "Ir", "Ir", "Ir", "Y", "Y", "Ir", "Ir", "Ir", "Ir", "Y", "Y"], "cartesian_positions_angstrom": [[3.782, 7.934, -15.715], [7.776, 3.941, -15.69], [1.774, 1.943, -15.603], [5.72, 5.859, -15.584], [0.559, 7.039, -14.874], [4.577, 3.084, -14.909], [7.712, 1.866, -13.802], [3.682, 5.887, -13.829], [1.732, 3.894, -13.758], [5.73, 7.894, -13.771], [2.931, 0.698, -13.018], [6.941, 4.674, -12.985], [1.574, 6.016, -12.471], [5.58, 2.015, -12.505], [1.019, 2.621, -11.926], [5.03, 6.605, -11.939], [3.568, 4.089, -11.538], [7.55, 0.076, -11.531], [6.115, 2.652, -9.926], [2.119, 6.656, -9.916], [2.091, 1.536, -9.786], [6.088, 5.538, -9.779], [0.02, 1.963, -8.353], [4.023, 5.967, -8.344], [4.119, 2.035, -8.36], [0.116, 6.041, -8.358], [-0.037, -0.007, -7.006], [0.039, 4.001, -7.054], [4.042, 8.005, -7.05], [3.963, 3.992, -7.007], [5.996, -0.005, -5.694], [6.012, 4.008, -5.739], [2.011, 8.011, -5.737], [1.993, 3.996, -5.694], [6.003, 6.003, -4.164], [6.003, 2.001, -4.164], [2.001, 6.003, -4.164], [2.001, 2.001, -4.164], [8.004, 6.003, -2.616], [0.0, 2.001, -2.616], [4.002, 6.003, -2.616], [4.002, 2.001, -2.616], [0.0, 0.0, -1.308], [0.0, 4.002, -1.308], [4.002, 8.004, -1.308], [4.002, 4.002, -1.308], [6.003, 0.0, 0.0], [6.003, 4.002, 0.0], [2.001, 8.004, 0.0], [2.001, 4.002, 0.0], [6.003, 6.003, 1.549], [6.003, 2.001, 1.549], [2.001, 6.003, 1.549], [2.001, 2.001, 1.549], [8.004, 6.003, 3.098], [0.0, 2.001, 3.098], [4.002, 6.003, 3.098], [4.002, 2.001, 3.098], [0.0, 0.0, 4.406], [0.0, 4.002, 4.406], [4.002, 8.004, 4.406], [4.002, 4.002, 4.406], [5.991, -0.034, 5.773], [5.992, 3.891, 5.684], [2.008, 8.062, 5.727], [2.007, 4.054, 5.718], [5.946, 5.857, 7.213], [2.052, 6.072, 7.268], [2.01, 2.073, 7.289], [5.932, 1.968, 7.372], [7.973, 6.012, 8.689], [4.012, 5.853, 8.837], [0.015, 2.226, 8.916], [3.916, 2.018, 9.046], [7.334, 7.762, 10.077], [4.687, 7.719, 10.091], [0.54, 4.308, 10.206], [3.603, 4.141, 10.517], [1.693, 1.201, 11.014], [6.052, 2.056, 11.128], [2.226, 6.754, 12.077], [1.847, 4.489, 12.258], [5.303, 4.657, 12.32], [4.262, 7.748, 12.52], [0.254, 2.847, 12.755], [7.376, 6.42, 13.15], [6.037, 0.951, 13.607], [3.256, 2.136, 13.758], [6.222, 3.266, 13.965], [4.065, 5.042, 14.203], [0.31, 1.082, 14.287], [2.1, 6.915, 14.36], [0.995, 4.112, 15.258], [4.849, 7.562, 15.536], [0.134, 6.932, 16.074], [4.151, 3.17, 16.171], [2.17, 0.849, 16.19], [6.179, 5.01, 16.031], [2.944, 5.798, 17.171], [7.036, 1.872, 16.868], [4.061, 1.089, 17.956], [0.039, 4.997, 17.947], [6.172, 6.876, 17.992], [2.096, 2.978, 17.854], [5.207, 3.928, 18.802], [1.094, 7.989, 18.787], [4.068, 6.967, 19.618], [0.088, 2.926, 19.618], [6.155, 1.01, 19.596], [2.059, 4.941, 19.732], [7.054, 6.048, 20.591], [3.018, 2.064, 20.54]]}}, {"contact_face": "(311)", "contact_strains_percent": [6.2, -4.0], "area_angstrom2": 48.0, "formula": "Ga12In12Ir24P27Y14", "electron_barrier_eV": 0.74, "hole_barrier_eV": 0.99, "interface_energy_J_per_m2": 0.22, "rough_electron_barriers_at_the_semiconductors_upper_and_lower_faces_from_the_field_in_its_middle_eV": [0.36, 1.12], "k_mesh": [6, 4, 1], "largest_force_eV_per_angstrom": 0.065, "relaxation_settled": true, "thickest_mixed_layer_angstrom": 2.2, "contact_atoms": 38, "contact_atoms_over_3.6_angstrom_from_the_semiconductors": 21, "structure_from_the_learned_potential": {"lattice_angstrom": [[4.002, 4.002, 0.0], [-8.004, 4.002, 0.0], [-0.132, -1.824, 38.896]], "species": ["Y", "Ir", "Ir", "Ir", "Y", "Ir", "Y", "Ir", "Ir", "Ir", "Y", "P", "P", "P", "Ir", "Y", "In", "In", "In", "P", "P", "P", "Ga", "Ga", "Ga", "P", "P", "P", "In", "In", "In", "P", "P", "P", "Ga", "Ga", "Ga", "P", "P", "P", "In", "In", "In", "P", "P", "P", "Ga", "Ga", "Ga", "P", "P", "P", "In", "In", "In", "P", "P", "P", "Ga", "Ga", "Ga", "Y", "P", "P", "P", "Y", "Ir", "Ir", "Ir", "Y", "Ir", "Y", "Ir", "Ir", "Ir", "Y", "Ir", "Y", "Ir", "Ir", "Ir", "Y", "Ir", "Y", "Ir", "Ir", "Ir", "Y", "Ir"], "cartesian_positions_angstrom": [[-0.935, 3.216, -16.623], [-3.978, 2.232, -16.445], [1.915, 2.268, -16.25], [0.036, 0.316, -16.16], [-3.214, 5.478, -16.198], [1.668, 4.607, -15.199], [-5.659, 3.923, -14.376], [-2.811, 3.224, -14.163], [-0.867, 5.101, -14.134], [-4.672, 6.821, -13.856], [-0.061, 2.154, -13.611], [-2.968, 5.343, -13.214], [1.133, 5.244, -13.084], [-5.905, 5.52, -11.979], [1.895, 3.844, -11.592], [-3.368, 7.14, -11.061], [-0.848, 4.367, -10.825], [-1.952, 1.837, -9.828], [1.968, 2.408, -9.343], [-0.144, 6.002, -8.527], [-3.747, 6.053, -8.402], [-0.091, 1.954, -8.098], [-3.996, 3.991, -7.162], [0.048, -0.097, -6.907], [-0.052, 4.121, -7.011], [-5.926, 4.003, -5.706], [1.978, 4.0, -5.706], [-2.046, 4.003, -5.727], [-2.001, 6.003, -4.164], [2.001, 2.001, -4.164], [-2.001, 2.001, -4.164], [-4.002, 2.001, -2.616], [-4.002, 6.003, -2.616], [0.0, 2.001, -2.616], [-4.002, 4.002, -1.308], [0.0, 0.0, -1.308], [0.0, 4.002, -1.308], [-6.003, 4.002, 0.0], [2.001, 4.002, 0.0], [-2.001, 4.002, 0.0], [-2.001, 6.003, 1.549], [2.001, 2.001, 1.549], [-2.001, 2.001, 1.549], [-4.002, 2.001, 3.098], [-4.002, 6.003, 3.098], [0.0, 2.001, 3.098], [-4.002, 4.002, 4.406], [0.0, 0.0, 4.406], [0.0, 4.002, 4.406], [-6.018, 4.03, 5.751], [2.006, 3.997, 5.698], [-1.994, 3.978, 5.714], [-2.008, 5.983, 7.227], [-1.908, 1.972, 7.25], [1.874, 2.06, 7.287], [0.075, 5.895, 8.745], [-4.082, 5.92, 8.816], [-0.052, 1.914, 9.016], [-4.207, 3.822, 10.016], [-0.297, 4.01, 10.103], [-2.576, 6.937, 10.457], [1.898, 1.979, 11.01], [-2.264, 4.665, 11.288], [0.802, 4.327, 12.288], [-3.067, 7.328, 12.707], [-1.746, 2.508, 13.062], [-1.491, 5.63, 13.38], [2.743, 3.418, 13.428], [0.85, 1.404, 13.635], [-4.321, 4.574, 13.815], [0.323, 3.929, 14.522], [-2.873, 7.121, 15.586], [-3.995, 2.291, 15.628], [-2.0, 4.24, 15.711], [2.017, 2.383, 15.817], [-1.119, 1.366, 16.062], [-4.39, 4.627, 16.858], [0.36, 3.912, 17.708], [-2.716, 2.997, 17.95], [-4.694, 7.003, 18.066], [-6.719, 5.014, 18.05], [-1.806, 6.105, 18.37], [-1.093, 1.364, 19.152], [-4.353, 4.649, 19.923], [-7.464, 3.749, 20.368], [-1.458, 3.737, 20.26], [-3.44, 1.757, 20.274], [1.484, 2.829, 20.59], [-1.801, 6.099, 21.431]]}, "structure_relaxed_in_r2scan": {"lattice_angstrom": [[4.002, 4.002, 0.0], [-8.004, 4.002, 0.0], [-0.133, -1.775, 38.912]], "species": ["Y", "Ir", "Ir", "Ir", "Y", "Ir", "Y", "Ir", "Ir", "Ir", "Y", "P", "P", "P", "Ir", "Y", "In", "In", "In", "P", "P", "P", "Ga", "Ga", "Ga", "P", "P", "P", "In", "In", "In", "P", "P", "P", "Ga", "Ga", "Ga", "P", "P", "P", "In", "In", "In", "P", "P", "P", "Ga", "Ga", "Ga", "P", "P", "P", "In", "In", "In", "P", "P", "P", "Ga", "Ga", "Ga", "Y", "P", "P", "P", "Y", "Ir", "Ir", "Ir", "Y", "Ir", "Y", "Ir", "Ir", "Ir", "Y", "Ir", "Y", "Ir", "Ir", "Ir", "Y", "Ir", "Y", "Ir", "Ir", "Ir", "Y", "Ir"], "cartesian_positions_angstrom": [[-0.968, 3.154, -16.559], [-4.026, 2.207, -16.463], [1.935, 2.257, -16.333], [0.048, 0.309, -16.201], [-3.233, 5.476, -16.196], [1.671, 4.555, -15.228], [-5.695, 3.932, -14.396], [-2.868, 3.172, -14.119], [-0.951, 5.098, -14.209], [-4.74, 6.804, -13.843], [-0.152, 2.097, -13.498], [-3.015, 5.321, -13.258], [1.02, 5.126, -13.156], [-5.916, 5.534, -11.981], [1.872, 3.876, -11.574], [-3.406, 7.104, -11.055], [-0.831, 4.416, -10.78], [-1.91, 1.855, -9.828], [1.991, 2.419, -9.336], [-0.105, 6.018, -8.526], [-3.724, 6.045, -8.398], [-0.062, 1.968, -8.087], [-3.99, 3.998, -7.154], [0.059, -0.092, -6.916], [-0.036, 4.127, -7.011], [-5.921, 4.003, -5.7], [1.992, 4.004, -5.701], [-2.039, 4.006, -5.723], [-2.001, 6.003, -4.164], [2.001, 2.001, -4.164], [-2.001, 2.001, -4.164], [-4.002, 2.001, -2.616], [-4.002, 6.003, -2.616], [0.0, 2.001, -2.616], [-4.002, 4.002, -1.308], [0.0, 0.0, -1.308], [0.0, 4.002, -1.308], [-6.003, 4.002, 0.0], [2.001, 4.002, 0.0], [-2.001, 4.002, 0.0], [-2.001, 6.003, 1.549], [2.001, 2.001, 1.549], [-2.001, 2.001, 1.549], [-4.002, 2.001, 3.098], [-4.002, 6.003, 3.098], [0.0, 2.001, 3.098], [-4.002, 4.002, 4.406], [0.0, 0.0, 4.406], [0.0, 4.002, 4.406], [-6.023, 4.027, 5.743], [2.005, 4.006, 5.698], [-1.995, 3.968, 5.716], [-2.02, 5.977, 7.224], [-1.905, 1.968, 7.276], [1.882, 2.06, 7.286], [0.055, 5.897, 8.736], [-4.078, 5.958, 8.796], [-0.038, 1.919, 9.033], [-4.207, 3.856, 9.967], [-0.349, 4.023, 10.109], [-2.55, 6.942, 10.498], [1.921, 2.017, 11.026], [-2.312, 4.653, 11.306], [0.842, 4.393, 12.297], [-3.071, 7.335, 12.728], [-1.612, 2.518, 13.0], [-1.48, 5.636, 13.357], [2.776, 3.414, 13.477], [0.917, 1.418, 13.642], [-4.262, 4.585, 13.851], [0.336, 3.955, 14.518], [-2.835, 7.138, 15.565], [-4.004, 2.28, 15.704], [-1.97, 4.245, 15.763], [2.018, 2.404, 15.872], [-1.098, 1.385, 16.04], [-4.352, 4.659, 16.861], [0.37, 3.923, 17.71], [-2.685, 2.956, 17.95], [-4.66, 7.024, 18.05], [-6.747, 5.018, 18.025], [-1.798, 6.113, 18.382], [-1.084, 1.366, 19.164], [-4.367, 4.66, 19.895], [-7.525, 3.765, 20.403], [-1.473, 3.719, 20.296], [-3.394, 1.817, 20.335], [1.455, 2.844, 20.64], [-1.818, 6.094, 21.373]]}}], "notes_on_the_results": {"notes": ["in cells 1, 2 and 3 the two interfaces together are rich in the semiconductor's anions, as the search could choose among a face's endings and add atoms; a real contact with fewer to draw on could have another barrier", "in 2 of its 3 cells the two crystals have mixed, so the interface isn't abrupt: the barrier there is that of the mixed layer found, and not of the contact's own crystal and face, and the interface energy includes the heat of that reaction, as far as this thin cell and short search let it go", "the search could add or remove atoms at the chemical potentials given, as if from a reservoir, and the interface energy includes what that gained; had the two crystals been their only source, with pure elements left over or the alloy's proportions shifted, the same cells would give 1.00 J/m², or less if those elements reacted in turn", "along (001) this ordered alloy is a stack of pure planes, and the search tried only three of each face's four endings, so which parent compound's layer meets the contact, and a surplus of up to a plane, may come from that limit or from only a slight preference"]}, "run_times": ["structure search with the learned potential PET-MAD, 3 runs (89 to 151 atoms): 531 to 894 s each on 16 vCPUs (AMD EPYC).", "r²SCAN relaxation in our DFT code, 3 runs (89 to 151 atoms): 149 to 360 s each on 16 vCPUs (AMD EPYC, Intel Xeon).", "r²SCAN single point in our DFT code (151 atoms): 2,015 s on 16 vCPUs (Intel Xeon).", "r²SCAN single point in our DFT code, 2 runs (89 to 112 atoms): 124 to 207 s each on 16 vCPUs (AMD EPYC)."]}